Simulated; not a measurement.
{"series": "Pt(CH3)3* → Pt(CH3)2* + CH3*, on the clean faces of conductors", "what_changes": "the face", "about": "These values are gathered from the members' own records, and the series may have further members that aren't given here. A pair of members is compared in the methods that have both. The methods disagree on it if two put it in opposite orders, each by more than any stated margin, and it's otherwise too close to tell if one is within that margin. Signs are counted likewise. A percentage is null where the mean size is within the margin. Agreement between methods doesn't show that they're right.", "quantities": [{"quantity": "the reaction's energy, in eV", "methods_and_checks": ["Plane-wave PAW DFT. rev-vdW-DF2 made the structures and vibrations, from starts that learned potentials proposed, and r²SCAN+rVV10, optB88-vdW and RPBE are single points on those structures. optB88-vdW is close kin to rev-vdW-DF2, so their agreement shows little, and RPBE has no dispersion, so it binds large fragments too weakly. A star marks what is adsorbed. Each fragment is alone in its cell on a clean face, where a film that grows is crowded and rough. Energies are electronic, with no zero-point energy unless they say so. Against 9 binding energies of H, O and small molecules on Ru, Rh and Ir, derived from measurements, the mean absolute error was 0.33 eV (29% of the mean size) in rev-vdW-DF2, 0.49 (43%) in r²SCAN+rVV10, 0.33 (29%) in optB88-vdW and 0.29 (25%) in RPBE. In rev-vdW-DF2, all of them were too strong. RPBE's error is mostly that of NH₃ and two alkanes, which it binds too weakly or not at all. In rev-vdW-DF2, 7 differences between them of over 0.2 eV (0.61 on average) were 25% off, and 100% had the right sign. So rev-vdW-DF2 missed our pass mark (0.2 eV and 25%, with differences under 50% off and 85% right in sign). Trends between faces are barely tested. No measured case had a halogen, a precursor or a large ligand, or was on Mo or a compound. In all 26 whole reactions that were checked against tabulated enthalpies (of metal halides, carbonyls and RuO₄), all four methods put the way from the gaseous precursor to the film too far uphill, by a mean 1.6 to 1.9 eV a molecule (47% to 57% of the mean size). Their spread doesn't show this error, and how it's shared among the steps is unknown."], "members": [{"member": "Pt(111)", "rev-vdW-DF2": -0.18, "r²SCAN+rVV10": -0.26, "optB88-vdW": -0.16, "RPBE": -0.17}, {"member": "PtSi(011)", "note": "Pt(CH3)2* has a pose 0.10 eV lower in rev-vdW-DF2 that counts as broken, though its Pt–C distance is only 2.73 Å, so its energy depends on where a bond is taken to end.", "rev-vdW-DF2": -1.58, "r²SCAN+rVV10": -1.77, "optB88-vdW": -1.57, "RPBE": -1.74}], "agreement": {"margin": 0.05, "all methods but RPBE": {"on_each_member's_sign": {"agree": 2, "disagree": 0}, "on_each_pair's_order": {"agree": 1, "disagree": 0}}, "all methods": {"on_each_member's_sign": {"agree": 2, "disagree": 0}, "on_each_pair's_order": {"agree": 1, "disagree": 0}}, "r²SCAN+rVV10 against rev-vdW-DF2": {"on_each_member's_sign": {"agree": 2, "disagree": 0}, "on_each_pair's_order": {"agree": 1, "disagree": 0}, "mean_difference": -0.135, "mean_absolute_difference_as_percent_of_the_mean_size": 15.3, "mean_absolute_difference_in_changes_between_members_as_percent_of_their_mean_size": 7.9}, "optB88-vdW against rev-vdW-DF2": {"on_each_member's_sign": {"agree": 2, "disagree": 0}, "on_each_pair's_order": {"agree": 1, "disagree": 0}, "mean_difference": 0.015, "mean_absolute_difference_as_percent_of_the_mean_size": 1.7, "mean_absolute_difference_in_changes_between_members_as_percent_of_their_mean_size": 0.7}, "RPBE against rev-vdW-DF2": {"on_each_member's_sign": {"agree": 2, "disagree": 0}, "on_each_pair's_order": {"agree": 1, "disagree": 0}, "mean_difference": -0.075, "mean_absolute_difference_as_percent_of_the_mean_size": 9.7, "mean_absolute_difference_in_changes_between_members_as_percent_of_their_mean_size": 12.1}}}, {"quantity": "the barrier, as the rise from the reactants to the highest of them, the top and the products, in eV", "methods_and_checks": ["Plane-wave PAW DFT. rev-vdW-DF2 made the structures and vibrations, from starts that learned potentials proposed, and r²SCAN+rVV10, optB88-vdW and RPBE are single points on those structures. optB88-vdW is close kin to rev-vdW-DF2, so their agreement shows little, and RPBE has no dispersion, so it binds large fragments too weakly. A star marks what is adsorbed. Each fragment is alone in its cell on a clean face, where a film that grows is crowded and rough. Energies are electronic, with no zero-point energy unless they say so. Against 15 barriers of small molecules on Ru, Rh, Ir and NiAl, derived from measurements (three are those of functionals that match molecular beams, one of them RPBE), the mean absolute error was 0.41 eV (46% of the mean size) in rev-vdW-DF2, 0.50 (55%) in r²SCAN+rVV10, 0.35 (39%) in optB88-vdW and 0.16 (18%) in RPBE. On average rev-vdW-DF2 put the 7 from the gas 0.56 eV (77%) too low, the 5 splittings on the surface 0.29 eV (31%) too low and the 3 recombinations 0.28 eV (22%) too high. In rev-vdW-DF2, 29 differences between them of over 0.2 eV (0.87 on average) were 58% off, and 86% had the right sign. So rev-vdW-DF2 missed our pass mark (0.2 eV and 25%, with differences under 50% off and 85% right in sign). RPBE met it. Trends between faces are barely tested. No measured case had a halogen, a precursor or a large ligand, or was on Mo or a silicide. In all 26 whole reactions that were checked against tabulated enthalpies (of metal halides, carbonyls and RuO₄), all four methods put the way from the gaseous precursor to the film too far uphill, by a mean 1.6 to 1.9 eV a molecule (47% to 57% of the mean size). Their spread doesn't show this error, and how it's shared among the steps is unknown."], "members": [{"member": "Pt(111)", "rev-vdW-DF2": 0.66, "r²SCAN+rVV10": 0.62, "optB88-vdW": 0.71, "RPBE": 0.88}, {"member": "PtSi(011)", "note": "In DFT a rough band between a minimum of the reactants and one of the products showed no saddle above both, so the top is the highest minimum on it. Pt(CH3)2* has a pose 0.10 eV lower in rev-vdW-DF2 that counts as broken, though its Pt–C distance is only 2.73 Å, so its energy depends on where a bond is taken to end.", "rev-vdW-DF2": 0.0, "r²SCAN+rVV10": 0.0, "optB88-vdW": 0.0, "RPBE": 0.0}], "agreement": {"margin": 0.05, "all methods but RPBE": {"on_each_member's_sign": {"agree": 1, "disagree": 0, "too_close_to_tell": 1}, "on_each_pair's_order": {"agree": 1, "disagree": 0}}, "all methods": {"on_each_member's_sign": {"agree": 1, "disagree": 0, "too_close_to_tell": 1}, "on_each_pair's_order": {"agree": 1, "disagree": 0}}, "r²SCAN+rVV10 against rev-vdW-DF2": {"on_each_member's_sign": {"agree": 1, "disagree": 0, "too_close_to_tell": 1}, "on_each_pair's_order": {"agree": 1, "disagree": 0}, "mean_difference": -0.02, "mean_absolute_difference_as_percent_of_the_mean_size": 6.1, "mean_absolute_difference_in_changes_between_members_as_percent_of_their_mean_size": 6.1}, "optB88-vdW against rev-vdW-DF2": {"on_each_member's_sign": {"agree": 1, "disagree": 0, "too_close_to_tell": 1}, "on_each_pair's_order": {"agree": 1, "disagree": 0}, "mean_difference": 0.025, "mean_absolute_difference_as_percent_of_the_mean_size": 7.6, "mean_absolute_difference_in_changes_between_members_as_percent_of_their_mean_size": 7.6}, "RPBE against rev-vdW-DF2": {"on_each_member's_sign": {"agree": 1, "disagree": 0, "too_close_to_tell": 1}, "on_each_pair's_order": {"agree": 1, "disagree": 0}, "mean_difference": 0.11, "mean_absolute_difference_as_percent_of_the_mean_size": 33.3, "mean_absolute_difference_in_changes_between_members_as_percent_of_their_mean_size": 33.3}}}]}